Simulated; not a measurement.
{"formula": "CaLa2Ni6Pt3", "space_group": "R-3m", "property": "orbital make-up of the electronic states", "method": {"name": "r²SCAN, with Löwdin's projections of the states", "program": "our DFT code", "known_error": "In our tests on 61 crystals, our DFT code and VASP agreed within 0.05 eV on a centre and 1 point on a share nine times in ten, but another choice of orbitals often changes a share by 10 to 60% of itself, and typically moves a centre by 0.1 eV, or by 0.3 for an early metal's d and 0.7 for a metal's p."}, "notes": ["Our DFT code projects the states on free atoms' orbitals, made orthogonal by Löwdin's method, and our own script averages over energy, so counts and shares are approximate.", "A shell's centre is the mean energy of the middle 80% of its filled states, over all its element's atoms, and its marks are the means around their 10% and 90% points. Its count includes its share of the bonds, so a formally empty shell has one too.", "Energies are from the Fermi level, and states are counted down to −12 eV, or −17 for La 5d. A shell may have gaps between its marks, so its centre is a mean and needn't be a level. Weight in a distant band can pull a mark far out, and the centre too.", "Densities of states are of both spins, and are converged to about 5%, except beside narrow peaks and in dips. Those at the Fermi level are averaged over about 0.1 eV, so beside a steep edge they take in its tail.", "The rest of the states lies in shells that aren't named, such as most elements' outer s, or in no orbital, as between the atoms. Most metals' empty p shells aren't projected on, so their neighbours' counts and shares take in part of that weight.", "The empty d shell of Ca is projected on for the shares, and not for the counts.", "The d shells of Ca and La are wide enough to take in part of the neighbours' states, so their weight in the filled states and at the Fermi level can be too high.", "The f shell of La is empty in the free atom, so its count is mixed in from other states, and its weight in the filled states and at the Fermi level depends much on the projection.", "These states are calculated without spin–orbit coupling, which would split Pt 5d."], "caution": "The crystal's structure or ground state is in some doubt; see the notes after the results.", "values": {"filled_shells": {"La 5d": {"electrons_per_atom": 2.5, "centre_eV": -2.92, "lower_mark_eV": -5.3, "upper_mark_eV": -1.0}, "La 4f": {"electrons_per_atom": 0.3, "centre_eV": -2.05, "lower_mark_eV": -4.2, "upper_mark_eV": -0.7}, "Ni 3d": {"electrons_per_atom": 8.8, "centre_eV": -1.79, "lower_mark_eV": -3.5, "upper_mark_eV": -0.7}, "Pt 5d": {"electrons_per_atom": 9.1, "centre_eV": -3.53, "lower_mark_eV": -5.0, "upper_mark_eV": -1.0}}, "states_at_the_fermi_level_per_eV_per_atom": 0.53, "mean_states_per_eV_per_atom_in_ranges_from_the_fermi_level": {"−1.5 to 0 eV": 1.65, "−0.3 to 0 eV": 0.53, "0 to 0.3 eV": 0.76, "0 to 1.5 eV": 0.59}, "shares_at_the_fermi_level_percent": {"Ni 3d": 57, "Pt 5d": 13, "La 5d": 9, "Ca 3d": 3, "La 4f": 1, "the rest": 18}, "states_at_the_fermi_level_per_eV_per_atom_of_its_element": {"Ca 3d": 0.16, "La 5d": 0.27, "La 4f": 0.033, "Ni 3d": 0.6, "Pt 5d": 0.27}}, "structure": {"cell": {"a": 5.116, "c": 25.773}, "sites": [["Ca", "3a", 0, 0, 0], ["La", "6c", 0, 0, 0.1345], ["Ni", "18h", 0.1655, 0.8345, 0.2523], ["Pt", "3b", 0, 0, 0.5], ["Pt", "6c", 0, 0, 0.3321]], "relaxed_in": "r²SCAN", "starting_structure": "a calculated one from the Open Quantum Materials Database"}, "ground_state": {"method": "r²SCAN", "program": "our DFT code", "energy_above_hull_meV_per_atom": 120, "magnetic_order": "ferromagnetic", "kind_of_order_is_decided_in_this_method": false}, "notes_on_the_results": {"notes": ["Within 1.5 eV of the Fermi level the density of states, per eV and atom and averaged over about 0.1 eV, is highest (2.94) at −1.35 eV. It stays above half of that from −2.83 to −0.83 eV, which reaches beyond those 1.5 eV. Within 1.5 eV of the Fermi level it is lowest (0.45) at +0.60 eV.", "The remaining notes are on the crystal's structure and ground state.", "The magnetic order is undecided, since the lowest states are too close to rank with confidence. DFT often gives a metal weak moments that the real one lacks, so this one's may not be real."]}, "run_times": {"this_property": ["Our DFT code, r²SCAN single point with density of states, 2 runs (12 atoms, 8×8×8 k-mesh, 15×15×15 k-mesh for the density of states, spin-polarised): 99 s to 1.7 min each on 16 vCPUs.", "Of these, the runs added for the analysis of the shells (methods run: r²SCAN) used 26 vCPU-minutes.", "Of these, the runs added for the analysis of the Fermi level (methods run: r²SCAN) used 27 vCPU-minutes.", "A calculation may also rest on runs that weren't added for it."]}}